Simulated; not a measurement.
{"property": "hyperfine couplings of a paramagnetic defect, as ESR and ENDOR would see them", "host": "rutile TiO₂", "formula": "TiO2", "defect": "Ga on a site of Ti next to a vacancy of O", "symbol": "Ga_Ti–v_O", "charge": 2, "spin_S": "1/2", "method": "Every coupling is calculated by DFT, and not measured, in the plane-wave PAW program VASP 6.6.1 (a patched build), with the tensors as in Szász, Hornos, Marsman and Gali (Phys. Rev. B 88, 075202). Each is under its method's name: the screened hybrid HSE06; DD-PBE0, an unscreened hybrid with a share of 1/ε∞ = 0.143 of exact exchange (with ε∞ from r²SCAN in our DFT code); the meta-GGA r²SCAN; or the GGA PBEsol. With less exact exchange a trapped carrier tends to spread further. The cell has 144 sites, on r²SCAN's lattice from our DFT code, with the Γ point alone, a cutoff of 405 eV and the PAW files Ga_d_GW, O and Ti_sv. The starting structure and the spin came from an earlier search over sites, shapes and spins, in r²SCAN and HSE06 in our DFT code. HSE06 relaxed it at that spin, aiming at forces under 0.05 eV/Å. Each method was then made self-consistent at that one structure and spin, from HSE06's orbitals. The contact term includes VASP's perturbative term for the core's polarisation at O and Ti, which VASP finds with a GGA's potential in every method. It leaves out the frozen core's polarisation at Ga. The calculation is scalar-relativistic, with no spin–orbit coupling, and so has no g shift and no orbital term. It has no vibrations either. Nuclear spins, moments and abundances are from EasySpin's table, after Stone (IAEA INDC(NDS)-0658 and 0650).", "lab_check": "For nuclei other than transition-metal guests' own, the method passed its check against 73 measured couplings of 45 centres: HSE06's median error in a coupling's size was 7%, with 65 within 30%. DD-PBE0's was 7%, r²SCAN's 10% and PBEsol's 19%. HSE06's median error in 16 measured quadrupole couplings' sizes was 8%, and 58 of 71 centres had the point group of their source's model. Signs weren't checked, and many of the measured values were read from abstracts or from others' tables. Another 8 measured centres have no finished calculation.", "known_error": "In tests in HSE06 on a few centres, the largest coupling of the atom with the most spin changed by up to 7% in a cell twice as large (5 centres, in SiC, AlN, Si₃N₄ and HfO₂), by up to 3% with a higher cutoff and finer grids (9 centres), and by under 1% when relaxed further (10). In the first two of those tests, weaker couplings changed by up to 11% and 6%. All of those were at the Γ point. For five more centres in smaller cells of InGaZnO₄, In₂O₃ and ZnO, three of them at a mean-value point, the higher cutoff and finer grids changed none by over 4%. In narrower gaps the spin reaches further, and the errors are larger: for Se⁺ in Si, in PBEsol, 512 sites on a mesh changed the nearest Si's coupling by about 20%, and a weaker one by over a factor of two. Each PAW file was tested on a few small radicals or free ions, against all-electron X2C in PySCF in the same functional, with the coupling's operator by our own code. Each isotope below has VASP's error in a for the worst test with s-like spin, and for the worst with pure p or d spin, whose a comes from polarisation alone, where there was such a test. Those errors are percentages of the all-electron HSE06 value, and a positive one lies on the side away from zero. With p or d spin, much of r²SCAN's and PBEsol's difference from HSE06 in a is this error in the core's treatment, so b and the atoms' spins compare the functionals more fairly. The field gradients weren't tested in that way. Quadrupole couplings of B, Zn, Ga, Ge and In may be somewhat off. Searching 61 defects again, with three times the random moves, found a lower state at 7 of their 183 stable charges (4%).", "definitions": "Couplings are for H = S·A·I, with the state's whole spin S, and include the sign of the isotope's magnetic moment. The isotropic part a is the contact term. The axial part b is half of the dipolar principal value of largest size, so an axial tensor has a + 2b along its axis and a − b across it. At g = 2, 28.0 MHz splits a line by 1 mT. Vzz is the electric field gradient's principal value of largest size, and η is |Vxx − Vyy|/|Vzz|. In the methods other than HSE06, b and Vzz are from the principal values whose axes lie nearest to HSE06's. An atom's spin is the net spin, in electrons, of all the space that is nearer to it than to any other atom, so a vacancy's is shared among its neighbours. The parts by angular momentum are those within its PAW sphere, which misses much of a diffuse orbital and can take in some of a neighbour's. Places are in Å from the defect's middle. They and the axes are in the Cartesian frame of the primitive cell below. A small v is a vacancy.", "structure_in_HSE06": {"in_words": "One Ga lies 0.32 Å from a 6-fold site of Ti, with 5 O at 1.84 to 2.02 Å. A 3-fold site of O is empty, 2.23 Å from the Ga.", "atoms_as_element_x_y_z_spin": ["Ga 0.56 -0.55 -0.79 -0.01", "O 1.30 -1.30 -2.30 0.00", "O 1.18 -1.19 0.83 0.00", "O 1.68 1.04 -0.68 0.02", "O -1.04 -1.68 -0.70 0.02", "O -0.54 0.54 -2.10 0.90", "Ti 0.52 -0.52 2.48 0.00", "Ti -2.18 2.17 0.79 0.00", "O -1.04 2.78 2.22 0.00", "O -2.80 1.03 2.22 0.00", "O -1.05 -1.68 2.25 0.00", "O 1.67 1.04 2.26 0.00", "O -1.05 2.80 -0.64 0.01", "O -2.81 1.05 -0.65 0.02"]}, "spin_on_all_atoms_by_element": {"HSE06": {"Ga": -0.01, "O": 1.05, "Ti": -0.04}, "DD-PBE0": {"Ga": -0.01, "O": 1.06, "Ti": -0.05}, "r²SCAN": {"Ga": -0.01, "O": 1.07, "Ti": -0.06}, "PBEsol": {"Ga": -0.01, "O": 1.09, "Ti": -0.08}}, "isotopes": {"⁶⁹Ga": {"I": "3/2", "γ/2π_MHz/T": 10.248, "Q_barn": 0.171, "natural_abundance_percent": 60.108, "tests_on_radicals": {"with s-like spin": {"all_electron_a_in_HSE06_MHz": 1783, "VASP's_error_percent": {"HSE06": -1, "r²SCAN": -3, "PBEsol": 0}}, "with pure p spin": {"all_electron_a_in_HSE06_MHz": -310, "VASP's_error_percent": {"HSE06": 22, "r²SCAN": 31, "PBEsol": 5}}, "VASP's_error_in_b_in_HSE06_percent": -2}}, "¹⁷O": {"I": "5/2", "γ/2π_MHz/T": -5.774, "Q_barn": -0.0256, "natural_abundance_percent": 0.038, "tests_on_radicals": {"with s-like spin": {"all_electron_a_in_HSE06_MHz": -275, "VASP's_error_percent": {"HSE06": 3, "r²SCAN": 15, "PBEsol": 6}}, "with pure p spin": {"all_electron_a_in_HSE06_MHz": -58.8, "VASP's_error_percent": {"HSE06": 5, "r²SCAN": 69, "PBEsol": 19}}, "VASP's_error_in_b_in_HSE06_percent": 2}}, "⁴⁷Ti": {"I": "5/2", "γ/2π_MHz/T": -2.404, "Q_barn": 0.302, "natural_abundance_percent": 7.44, "tests_on_radicals": {"with pure d spin": {"all_electron_a_in_HSE06_MHz": 54.8, "VASP's_error_percent": {"HSE06": 21, "r²SCAN": -7}}, "with s-like spin": {"all_electron_a_in_HSE06_MHz": -40.1, "VASP's_error_percent": {"HSE06": -18, "r²SCAN": 28, "PBEsol": -20}}, "VASP's_error_in_b_in_HSE06_percent": 6}}}, "about_the_shells": "No symmetry was imposed on the runs. The approximate point group has those of the crystal's operations that keep the nearby atoms within 0.07 Å (0.2 Å in a flexible network, if its bonds match), and the main spins and their couplings within 15%, in HSE06 or on a mesh if one was run. Spins and tensors are averaged over it, since the supercell and its k-point often have less symmetry than the defect. Where they split like nuclei by more than that, the group found is too low. A shell is the nuclei of one element that lie about as far from the defect's middle and whose principal values match within about 5% of the largest, by symmetry or by chance. Its values are their mean, and its place, neighbours and axis are those of one of them. Only the defect's own atoms, those with the most spin and the most strongly coupled are given, and none that lies nearly as close to the defect's image in the next cell. The values are for one frozen structure, whose spin can be gathered on fewer atoms than ESR finds. A real centre that hops or tunnels between like distortions shows their average, and one on another of the host's sites may differ.", "approximate_point_group": "C1", "shells": [{"nucleus": "⁶⁹Ga", "count": 1, "role": "the defect's own", "place_Å": "0.56 -0.55 -0.79", "from_the_nearest_atom_with_the_most_spin_Å": 2.02, "neighbours": "5 O at 1.84 to 2.02 Å", "spin_on_each_atom": {"HSE06": -0.009, "DD-PBE0": -0.008, "r²SCAN": -0.009, "PBEsol": -0.007}, "spin_in_its_sphere_in_HSE06": {"s": -0.004, "p": -0.007, "d": -0.001}, "isotropic_a_MHz": {"HSE06": -59.6, "DD-PBE0": -59.5, "r²SCAN": -62.4, "PBEsol": -60.9}, "axial_b_MHz": {"HSE06": -1.76, "DD-PBE0": -1.68, "r²SCAN": -1.91, "PBEsol": -1.48}, "principal_values_in_HSE06_MHz": [-63.1, -58.8, -56.9], "axis_of_b_in_HSE06": "0.71 -0.70 0.06", "quadrupole_coupling_eQVzz/h_MHz": {"HSE06": 27.7, "DD-PBE0": 26.7, "r²SCAN": 25.9, "PBEsol": 23.4}, "η_in_HSE06": 0.65}, {"nucleus": "¹⁷O", "count": 1, "role": "the one with the most spin in HSE06", "place_Å": "-0.54 0.54 -2.10", "neighbours": "1 Ga at 2.02 Å and 2 Ti at 2.14 to 2.18 Å", "spin_on_each_atom": {"HSE06": 0.898, "DD-PBE0": 0.838, "r²SCAN": 0.817, "PBEsol": 0.571}, "spin_in_its_sphere_in_HSE06": {"s": 0.013, "p": 0.719}, "isotropic_a_MHz": {"HSE06": -54.0, "DD-PBE0": -43.1, "r²SCAN": -101, "PBEsol": -22.5}, "core's_part_of_a_in_HSE06_MHz": 114, "axial_b_MHz": {"HSE06": -132, "DD-PBE0": -125, "r²SCAN": -122, "PBEsol": -82.3}, "principal_values_in_HSE06_MHz": [-319, 79.3, 77.5], "axis_of_b_in_HSE06": "0.70 0.72 0.00", "quadrupole_coupling_eQVzz/h_MHz": {"HSE06": -13.8, "DD-PBE0": -12.6, "r²SCAN": -12.1, "PBEsol": -6.52}, "η_in_HSE06": 0.21}, {"nucleus": "¹⁷O", "count": 2, "place_Å": "-1.06 -1.71 -3.62", "from_the_nearest_atom_with_the_most_spin_Å": 2.77, "neighbours": "3 Ti at 1.90 to 2.01 Å", "spin_on_each_atom": {"HSE06": 0.021, "DD-PBE0": 0.027, "r²SCAN": 0.028, "PBEsol": 0.033}, "spin_in_its_sphere_in_HSE06": {"s": 0.001, "p": 0.019}, "isotropic_a_MHz": {"HSE06": -5.37, "DD-PBE0": -4.78, "r²SCAN": -6.5, "PBEsol": -3.48}, "core's_part_of_a_in_HSE06_MHz": 3.15, "axial_b_MHz": {"HSE06": -3.95, "DD-PBE0": -4.72, "r²SCAN": -4.98, "PBEsol": -5.28}, "principal_values_in_HSE06_MHz": [-13.3, -1.54, -1.3], "axis_of_b_in_HSE06": "-0.11 0.86 0.49", "quadrupole_coupling_eQVzz/h_MHz": {"HSE06": 1.85, "DD-PBE0": 1.58, "r²SCAN": 1.46, "PBEsol": 0.97}, "η_in_HSE06": 0.82}, {"nucleus": "¹⁷O", "count": 1, "place_Å": "-1.04 -1.68 -0.70", "from_the_nearest_atom_with_the_most_spin_Å": 2.67, "neighbours": "2 Ti at 1.91 to 2.00 Å and 1 Ga at 1.96 Å", "spin_on_each_atom": {"HSE06": 0.022, "DD-PBE0": 0.028, "r²SCAN": 0.03, "PBEsol": 0.033}, "spin_in_its_sphere_in_HSE06": {"s": 0.001, "p": 0.02}, "isotropic_a_MHz": {"HSE06": -4.11, "DD-PBE0": -3.16, "r²SCAN": -4.74, "PBEsol": -1.1}, "core's_part_of_a_in_HSE06_MHz": 3.29, "axial_b_MHz": {"HSE06": -4.31, "DD-PBE0": -5.25, "r²SCAN": -5.5, "PBEsol": -5.5}, "principal_values_in_HSE06_MHz": [-12.7, 0.37, 0.02], "axis_of_b_in_HSE06": "-0.08 0.85 -0.52", "quadrupole_coupling_eQVzz/h_MHz": {"HSE06": -3.27, "DD-PBE0": -3.15, "r²SCAN": -3.02, "PBEsol": -2.8}, "η_in_HSE06": 0.61}, {"nucleus": "¹⁷O", "count": 1, "place_Å": "1.68 1.04 -0.68", "from_the_nearest_atom_with_the_most_spin_Å": 2.68, "neighbours": "2 Ti at 1.90 to 2.01 Å and 1 Ga at 1.95 Å", "spin_on_each_atom": {"HSE06": 0.017, "DD-PBE0": 0.022, "r²SCAN": 0.024, "PBEsol": 0.027}, "spin_in_its_sphere_in_HSE06": {"s": 0.001, "p": 0.016}, "isotropic_a_MHz": {"HSE06": -3.66, "DD-PBE0": -2.86, "r²SCAN": -4.09, "PBEsol": -0.92}, "core's_part_of_a_in_HSE06_MHz": 2.62, "axial_b_MHz": {"HSE06": -3.57, "DD-PBE0": -4.33, "r²SCAN": -4.58, "PBEsol": -4.57}, "principal_values_in_HSE06_MHz": [-10.8, -0.23, 0.04], "axis_of_b_in_HSE06": "0.84 -0.05 0.54", "quadrupole_coupling_eQVzz/h_MHz": {"HSE06": -3.27, "DD-PBE0": -3.15, "r²SCAN": -3.01, "PBEsol": -2.79}, "η_in_HSE06": 0.67}, {"nucleus": "⁴⁷Ti", "count": 1, "place_Å": "-2.08 2.03 -2.15", "from_the_nearest_atom_with_the_most_spin_Å": 2.14, "neighbours": "6 O at 1.87 to 2.14 Å", "spin_on_each_atom": {"HSE06": -0.019, "DD-PBE0": -0.021, "r²SCAN": -0.022, "PBEsol": -0.02}, "spin_in_its_sphere_in_HSE06": {"s": -0.001, "p": -0.003, "d": -0.018}, "isotropic_a_MHz": {"HSE06": 2.96, "DD-PBE0": 2.61, "r²SCAN": 4.17, "PBEsol": 1.94}, "core's_part_of_a_in_HSE06_MHz": -0.97, "axial_b_MHz": {"HSE06": -0.15, "DD-PBE0": -0.17, "r²SCAN": -0.21, "PBEsol": -0.16}, "principal_values_in_HSE06_MHz": [3.21, 3.02, 2.65], "axis_of_b_in_HSE06": "-0.01 -0.01 1.00", "quadrupole_coupling_eQVzz/h_MHz": {"HSE06": -22.8, "DD-PBE0": -21.2, "r²SCAN": -20.9, "PBEsol": -16.3}, "η_in_HSE06": 0.5}, {"nucleus": "⁴⁷Ti", "count": 1, "place_Å": "0.45 -0.43 -3.78", "from_the_nearest_atom_with_the_most_spin_Å": 2.18, "neighbours": "6 O at 1.80 to 2.18 Å", "spin_on_each_atom": {"HSE06": -0.013, "DD-PBE0": -0.014, "r²SCAN": -0.015, "PBEsol": -0.012}, "spin_in_its_sphere_in_HSE06": {"s": -0.001, "p": -0.003, "d": -0.011}, "isotropic_a_MHz": {"HSE06": 2.71, "DD-PBE0": 2.42, "r²SCAN": 3.52, "PBEsol": 1.82}, "core's_part_of_a_in_HSE06_MHz": -0.63, "axial_b_MHz": {"HSE06": 0.17, "DD-PBE0": 0.14, "r²SCAN": 0.22, "PBEsol": 0.12}, "principal_values_in_HSE06_MHz": [3.05, 2.7, 2.39], "quadrupole_coupling_eQVzz/h_MHz": {"HSE06": -20.1, "DD-PBE0": -19.3, "r²SCAN": -19.3, "PBEsol": -17.4}, "η_in_HSE06": 0.7}, {"nucleus": "⁴⁷Ti", "count": 1, "place_Å": "2.58 1.90 0.76", "from_the_nearest_atom_with_the_most_spin_Å": 4.44, "neighbours": "6 O at 1.90 to 2.01 Å", "spin_on_each_atom": {"HSE06": 0.001, "DD-PBE0": 0.001, "r²SCAN": 0.0, "PBEsol": -0.001}, "isotropic_a_MHz": {"HSE06": -0.62, "DD-PBE0": -0.75, "r²SCAN": -0.89, "PBEsol": -0.68}, "core's_part_of_a_in_HSE06_MHz": 0.01, "axial_b_MHz": {"HSE06": -0.15, "DD-PBE0": -0.17, "r²SCAN": -0.18, "PBEsol": -0.16}, "principal_values_in_HSE06_MHz": [-0.92, -0.49, -0.45], "axis_of_b_in_HSE06": "0.47 0.58 0.67", "quadrupole_coupling_eQVzz/h_MHz": {"HSE06": -15.5, "DD-PBE0": -14.9, "r²SCAN": -14.8, "PBEsol": -13.6}, "η_in_HSE06": 0.42}], "agreement_between_methods": {"about": "Each is against HSE06. The overlap is 1 − Σ|s − s′|/Σ(|s| + |s′|) over all atoms, and is 1 where their spins are the same. The counts and the mean are over the shells above that have a principal value of 5 MHz or more in HSE06, and the mean is of the changes' sizes, in the principal value whose axis lies nearest to that of HSE06's largest.", "DD-PBE0": {"overlap_of_the_atoms'_spins": 0.94, "shells_with_the_same_sign_of_a": "5 of 5", "same_strongest_shell": true, "mean_change_in_the_largest_principal_value_percent": 6}, "r²SCAN": {"overlap_of_the_atoms'_spins": 0.91, "shells_with_the_same_sign_of_a": "5 of 5", "same_strongest_shell": true, "mean_change_in_the_largest_principal_value_percent": 17}, "PBEsol": {"overlap_of_the_atoms'_spins": 0.68, "shells_with_the_same_sign_of_a": "5 of 5", "same_strongest_shell": true, "mean_change_in_the_largest_principal_value_percent": 12}}, "host_crystal": {"space_group": "P4_2/mnm", "primitive_cell_Å": ["0.0000 0.0000 2.9532", "4.5962 0.0000 0.0000", "0.0000 4.5962 0.0000"], "supercell_matrix": [[3, 0, 2], [-3, 2, 0], [-3, 0, 2]], "nearest_image_Å": 12.8}, "run_times": ["a rough start in PBEsol or PBEsol+U, an HSE06 relaxation, and the couplings in HSE06 and then in the three other methods, in VASP (143 atoms): 4,217 s on 16 vCPUs (Intel Xeon)."]}